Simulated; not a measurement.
{"material": "amorphous Si₇₂B₁₄Mg₁₄ oxide", "family": "silicate glasses and oxynitrides", "design": {"base": "Si", "second": "B", "second_percent": 14, "third": "Mg", "third_percent": 14, "fourth": null, "fourth_percent": 0, "nitrogen": 0}, "nominal_atomic_percent": {"B": 5.02, "Mg": 5.02, "O": 64.16, "Si": 25.81}, "method": "One cell of this glass, which learned potentials quenched from the melt and DFT then relaxed. One cell's values scatter about the glass's. Springs kept the hot anions from pairing. So fast a quench leaves more disorder than a real glass has, and the composition may really crystallise or unmix. VASP then calculated the cells in r²SCAN+rVV10 at one k-point, without spin. A cell counts as relaxed if no force is over 0.15 eV/Å. A learned potential proposes how the ions follow a strain or a field, and directions in which it slides are pinned. That can leave one cell's modulus a fifth too high. The moduli are Voigt's averages, an upper bound. Neighbours are counted within 1.32 times the cation's usual distance to its three nearest anions, and their means are over the cations. The mean bond length averages each kind of bond's median. The formation energy is from the elements' crystals and molecules, whose runs had their own cutoff and k-meshes, with no correction. The electrons' responses are plain r²SCAN's. The spectrum is of independent electrons on a finer mesh, with the empty bands raised by HSE06's shift. Tauc's line is fitted where α is 30,000 to 200,000 per cm, and no gap is given where it ends well below the cells' lowest transitions. The index is at 633 nm, from ε∞ in a finite field, with that spectrum's dispersion.", "check_against_measurements": {"summary": "Against measurements on dense films and bulk glasses of oxides and oxynitrides, this method's mean error, and its root-mean-square error in a change, were: density 1% low and 5% (45 cases); Young's modulus 18% low and 21% (29 cases); index 1% high and 3% (34 cases); dielectric constant κ 3% low and 37% (76 cases); Tauc gap 13% low and 23% (31 cases, and 1 with no value). Over amorphous materials of all sorts, they were 1% high and 2% for 50 bond lengths, and 1% high and 13% for 53 coordination numbers. No formation energy or thermal conductivity was compared.", "properties": {"density": {"bar": "met", "least_change_taken_as_resolved": "12%"}, "Young's modulus": {"bar": "missed, with an error in a change of 21% (23% among films), against a bar of 11% and 64% for predicting no change", "least_change_taken_as_resolved": "26%"}, "refractive index": {"bar": "missed, with an error in a change of 4.1% among films, against a bar of 3.5% and 19% for predicting no change", "least_change_taken_as_resolved": "7%"}, "dielectric constant κ": {"bar": "missed, with an error in a change of 37% (45% among films), against a bar of 15% and 90% for predicting no change", "least_change_taken_as_resolved": "57%"}, "Tauc gap": {"bar": "missed, with an error in a change of 23%, against a bar of 9% and 39% for predicting no change", "least_change_taken_as_resolved": "26%"}, "mean bond length": {"bar": "missed, with an error in a change of 2.7% among films, against a bar of 2% and 22% for predicting no change", "least_change_taken_as_resolved": "4%"}, "mean coordination number": {"bar": "missed, with an error in a change of 13% (15% among films), against a bar of 10% and 69% for predicting no change", "least_change_taken_as_resolved": "17%"}}}, "atoms_in_the_cell": {"B": 6, "Mg": 5, "O": 66, "Si": 26}, "density_g_per_cm3": 2.46, "youngs_modulus_gpa": 81.503, "mean_coordination": 3.973, "mean_bond_length_angstrom": 1.65, "formation_energy_ev_per_atom": -2.881, "static_dielectric_constant": 5.093, "refractive_index": 1.53, "tauc_gap_ev": 6.865, "bulk_modulus_gpa": 49.494, "shear_modulus_gpa": 33.252, "electronic_dielectric_constant": 2.313, "hse06_gap_between_levels_at_gamma_ev": 5.16, "failures": [], "structure_from_the_learned_potential": {"cubic_cell_side_angstrom": 11.038, "positions_angstrom": {"B": [[8.073, 3.363, 5.943], [9.834, 10.592, 4.346], [3.79, 0.721, 7.621], [1.791, 10.876, 7.116], [5.783, 8.191, 4.001], [4.693, 6.435, 5.563]], "Mg": [[1.621, 2.754, 7.279], [7.209, 10.385, 5.718], [3.767, 2.832, 9.573], [3.171, 0.826, 1.771], [4.121, 6.267, 2.82]], "O": [[7.14, 9.518, 7.448], [5.113, 0.87, 7.248], [10.698, 1.154, 9.974], [9.414, 9.55, 8.843], [8.337, 3.716, 4.651], [8.373, 2.398, 9.472], [7.069, 8.809, 4.244], [1.103, 5.532, 3.751], [7.374, 4.832, 9.655], [0.75, 10.329, 7.777], [1.008, 5.921, 10.592], [2.494, 4.415, 7.847], [3.099, 10.586, 7.412], [7.256, 4.937, 2.557], [9.043, 10.925, 5.33], [0.831, 4.123, 1.435], [3.1, 1.765, 8.145], [6.076, 0.538, 4.61], [7.334, 9.339, 10.213], [6.631, 0.496, 0.073], [7.117, 2.439, 6.314], [2.76, 3.871, 10.691], [8.454, 7.371, 2.55], [2.635, 3.664, 4.805], [10.126, 5.84, 6.0], [8.757, 3.949, 6.946], [2.31, 8.265, 0.017], [11.036, 1.567, 1.464], [1.559, 0.843, 6.134], [2.412, 1.173, 3.466], [10.381, 3.757, 10.393], [9.129, 10.901, 0.549], [5.321, 7.543, 5.198], [4.805, 9.163, 3.555], [10.719, 2.88, 7.988], [9.379, 3.561, 2.136], [5.835, 2.925, 8.672], [7.294, 9.602, 1.782], [0.643, 10.248, 0.571], [4.554, 5.386, 4.589], [10.455, 8.279, 6.882], [4.143, 6.242, 6.772], [5.139, 1.144, 2.116], [10.629, 5.393, 8.372], [2.835, 6.833, 8.891], [4.709, 3.388, 6.391], [5.869, 7.136, 2.821], [2.896, 5.782, 1.521], [9.421, 6.2, 10.619], [0.325, 3.002, 3.66], [9.464, 9.696, 3.317], [4.036, 1.394, 11.0], [0.746, 7.89, 2.058], [0.494, 8.12, 9.242], [7.769, 7.306, 8.901], [2.697, 9.765, 2.096], [2.392, 9.928, 4.709], [6.211, 2.964, 0.115], [5.036, 2.962, 3.842], [0.26, 7.767, 4.587], [6.999, 6.596, 0.471], [1.564, 6.649, 6.589], [0.479, 3.888, 6.01], [2.763, 7.571, 3.62], [7.276, 2.229, 2.814], [0.077, 0.042, 4.102]], "Si": [[10.57, 5.296, 9.97], [4.229, 3.795, 4.922], [7.189, 6.483, 2.08], [1.719, 7.343, 9.886], [5.732, 2.368, 7.116], [1.514, 9.04, 1.19], [8.055, 3.614, 3.056], [10.294, 4.499, 7.005], [1.106, 4.097, 4.521], [7.849, 6.303, 10.152], [1.161, 7.126, 3.442], [3.231, 9.172, 3.587], [5.525, 1.524, 0.552], [10.603, 0.43, 0.391], [10.794, 9.122, 8.188], [10.901, 3.04, 2.113], [2.038, 4.82, 0.628], [2.724, 5.934, 7.514], [7.857, 8.963, 8.714], [7.628, 10.323, 0.385], [5.926, 1.611, 3.507], [8.125, 8.916, 2.997], [10.016, 2.506, 9.391], [7.034, 3.275, 9.766], [0.08, 7.091, 6.054], [1.582, 0.34, 4.52]]}}, "structure_relaxed_by_dft": {"cubic_cell_side_angstrom": 11.001, "positions_angstrom": {"B": [[8.074, 3.369, 5.931], [9.796, 10.574, 4.339], [3.813, 0.737, 7.712], [1.812, 10.835, 7.193], [5.736, 8.207, 3.977], [4.687, 6.408, 5.546]], "Mg": [[1.641, 2.705, 7.277], [7.168, 10.356, 5.672], [3.637, 3.151, 9.506], [3.16, 0.844, 1.815], [4.108, 6.246, 2.79]], "O": [[7.049, 9.444, 7.357], [5.129, 0.879, 7.294], [10.698, 1.167, 9.972], [9.352, 9.443, 8.695], [8.336, 3.735, 4.639], [8.347, 2.338, 9.421], [7.028, 8.818, 4.193], [0.963, 5.365, 3.728], [7.445, 4.789, 9.635], [0.766, 10.299, 7.849], [1.006, 5.87, 10.603], [2.567, 4.352, 7.995], [3.117, 10.564, 7.511], [7.268, 4.957, 2.536], [9.004, 10.877, 5.335], [1.014, 3.786, 1.321], [3.122, 1.791, 8.225], [6.072, 0.571, 4.576], [7.275, 9.254, 10.112], [6.371, 0.425, 10.912], [7.105, 2.453, 6.289], [3.238, 4.382, 10.895], [8.41, 7.423, 2.475], [2.64, 3.619, 4.789], [10.132, 5.811, 5.989], [8.759, 3.933, 6.947], [2.304, 8.253, 0.01], [10.835, 1.443, 1.539], [1.586, 0.838, 6.19], [2.449, 1.151, 3.534], [10.292, 3.763, 10.39], [8.949, 10.919, 0.407], [5.284, 7.532, 5.171], [4.761, 9.169, 3.523], [10.726, 2.884, 8.005], [9.438, 3.648, 2.149], [5.828, 2.995, 8.635], [7.179, 9.631, 1.724], [0.523, 10.152, 0.535], [4.526, 5.367, 4.559], [10.63, 8.267, 6.74], [4.195, 6.154, 6.779], [5.151, 1.136, 2.076], [10.635, 5.388, 8.367], [2.818, 6.827, 8.852], [4.687, 3.35, 6.35], [5.827, 7.126, 2.777], [2.44, 5.938, 1.868], [9.395, 6.247, 10.597], [0.337, 2.857, 3.673], [9.381, 9.783, 3.23], [3.884, 1.614, 0.021], [0.684, 7.838, 1.989], [0.442, 8.033, 9.213], [7.729, 7.23, 8.806], [2.599, 9.742, 2.123], [2.402, 9.867, 4.778], [6.25, 2.942, 0.133], [5.051, 2.982, 3.769], [0.387, 7.608, 4.432], [6.938, 6.578, 0.433], [1.632, 6.472, 6.511], [0.512, 3.827, 6.03], [2.791, 7.527, 3.617], [7.314, 2.252, 2.779], [0.11, 10.989, 4.148]], "Si": [[10.511, 5.298, 9.957], [4.23, 3.765, 4.878], [7.16, 6.496, 2.042], [1.703, 7.321, 9.854], [5.731, 2.374, 7.108], [1.448, 9.004, 1.179], [8.082, 3.645, 3.04], [10.295, 4.485, 7.004], [1.091, 3.984, 4.521], [7.823, 6.289, 10.101], [1.26, 6.908, 3.232], [3.183, 9.13, 3.599], [5.42, 1.566, 0.498], [10.467, 0.381, 0.377], [10.774, 9.05, 8.113], [10.887, 2.935, 2.126], [2.027, 4.886, 0.724], [2.769, 5.868, 7.518], [7.79, 8.884, 8.607], [7.46, 10.301, 0.285], [5.95, 1.625, 3.449], [8.058, 8.965, 2.923], [9.983, 2.493, 9.379], [7.036, 3.253, 9.733], [0.19, 7.017, 5.916], [1.602, 0.311, 4.581]]}}, "run_times": ["melt and quench on the learned potential PET-MAD-S 1.6 (with VASP's single points, to correct its pressure), 6 runs (98 to 103 atoms): 4,143 to 5,818 s each on 4 vCPUs (AMD EPYC).", "r²SCAN+rVV10 relaxation in VASP, 6 runs (98 to 103 atoms): 178 to 728 s each on 16 vCPUs (AMD EPYC, Intel Xeon).", "r²SCAN response to a field in VASP, 4 runs (98 to 103 atoms): 696 to 1,088 s each on 16 vCPUs (AMD EPYC, Intel Xeon).", "r²SCAN+rVV10 force constants in VASP, 4 runs (98 to 103 atoms): 374 to 666 s each on 16 vCPUs (Intel Xeon).", "r²SCAN+rVV10 elastic constants in VASP, 6 runs (98 to 103 atoms): 578 to 1,469 s each on 16 vCPUs (AMD EPYC, Intel Xeon).", "HSE06 levels in VASP, 4 runs (98 to 103 atoms): 99 to 149 s each on 16 vCPUs (AMD EPYC).", "r²SCAN optical spectrum in VASP, 4 runs (98 to 103 atoms): 390 to 648 s each on 16 vCPUs (AMD EPYC, Intel Xeon).", "r²SCAN response to a field in VASP (again, by damped steps, as the Born charges had missed their sum rule) (98 atoms): 1,240 s on 16 vCPUs (AMD EPYC)."]}